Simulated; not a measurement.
{"formula": "Sm3Fe5O12", "space_group": "Ia-3d", "property": "effective masses", "method": {"name": "r²SCAN+U without spin–orbit coupling or phonons, as the bare bands' conductivity masses, averaged over each edge's carriers at 300 K", "program": "Our DFT code and BoltzTraP2 26.3.1", "known_error": "We have no test on magnets, whose masses depend strongly on the functional and the U."}, "notes": ["The distance to the next band is the least at one k-point, among the states within 0.1 eV of the edge.", "A density-of-states mass is that of one band with both spins which would hold as many carriers.", "Real 4f levels, which are left out, can lie within the gap, and then take the place of a band edge.", "The moments are held in their order, which a real crystal may have lost at 300 K. Another order, even of nearly the same energy, can halve or double a heavy mass.", "These masses can depend strongly on the U, and with the same U two codes differed by a quarter in one of our tests. Real carriers in such a crystal may hop as small polarons, which are left out.", "The remaining notes are on the crystal's structure and ground state.", "Sm is calculated as trivalent, with its 4f electrons held in the core, so their moment and levels are left out. Its PAW file is pslibrary's, regenerated with an added f projector that was set by agreement with VASP.", "Sm's empty 4f level may really lie below the conduction band, and narrow the gap.", "In our tests on oxides, the gap in r²SCAN with a U missed measured ones by 0.5 eV on average, and was about as often too wide as too narrow.", "r²SCAN+U can choose the wrong magnetic order, or give one to a crystal that really has none."], "structure": {"cell": {"a": 12.539}, "sites": [["Sm", "24c", 0.125, 0, 0.25], ["Fe", "16a", 0, 0, 0], ["Fe", "24d", 0.375, 0, 0.25], ["O", "96h", 0.0285, 0.0548, 0.6497]], "relaxed_in": "r²SCAN+U (U = 2.5 eV on Fe)", "starting_structure": "a calculated one from the Materials Project"}, "values": {"electron_mass_mₑ": 1.1, "electron_density_of_states_mass_mₑ": 0.65, "effective_density_of_conduction_states_at_300_K_per_cm3": 1.3e+19, "conduction_bottom_at": "Γ", "distance_to_the_next_conduction_band_of_its_spin_eV": 0.62, "distance_to_the_conduction_bottom_of_the_other_spin_eV": 0.69, "hole_mass_mₑ": 1.8, "hole_density_of_states_mass_mₑ": 2.0, "effective_density_of_valence_states_at_300_K_per_cm3": 7.1e+19, "valence_top_at": "Γ", "distance_to_the_next_valence_band_of_its_spin_eV": 0.0, "distance_to_the_valence_top_of_the_other_spin_eV": 0.15}, "ground_state": {"method": "r²SCAN+U", "program": "our DFT code", "energy_above_hull_meV_per_atom": 0, "magnetic_order_without_4f_moments": "ferrimagnetic"}, "notes_on_the_results": {"notes": ["Three bands of one spin meet at the valence top, to within 5 meV."]}, "run_times": {"this_property": ["Our DFT code, r²SCAN+U single point with band energies, 10 runs (80 atoms, 4×4×4 k-mesh, spin-polarised): from 88 s (bands at 8 k-points) to 10 min (bands at 108 k-points) on 16 vCPUs (Intel Xeon), summing to 55 min.", "BoltzTraP2, band interpolation and Boltzmann transport (80 atoms, 20 bands, 102 irreducible k-points): 4 s on 4 vCPUs (Intel Xeon).", "Together these used 15 vCPU-hours."]}}